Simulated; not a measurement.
{"step": "Zr(CH3CH(CH2)CH3)Cl3* → Zr(CH3C(CH2)CH3)Cl3* + H*", "abbreviations": {"CH3CH(CH2)CH3": "isobutyl, C4H9"}, "face": "D0₂₃-ZrAl₃(110)", "about": "Part of a network of reactions for the thermal atomic layer deposition of ZrAl3 on itself. The slab was cut from the crystal at rev-vdW-DF2's lattice (a = 4.007, c = 17.296 Å), and is 8.6 Å thick, with its lowest 57% of atoms held and Al outermost. In rev-vdW-DF2 it had the lowest surface energy of 26 endings of 5 low-index faces that aren't polar, each in its smallest cell, at chemical potentials midway between those of the film's equilibria with its two neighbouring solids. In rev-vdW-DF2's tests of this slab with Cl, CO and an adatom, a finer k-mesh than the energies' moved an energy of adsorption by up to 0.03 eV (1.9%), a wider cell (where the site was the same) by 0.01 eV (0.7%), and more held layers by 0.05 eV (3.6%), where the percentages are of those energies' mean size. The film is taken to be this form of the crystal, though it may grow in another, or be amorphous.", "method": "Plane-wave PAW DFT in our DFT code. rev-vdW-DF2 made the structures and vibrations, from starts that learned potentials proposed, and r²SCAN+rVV10, optB88-vdW and RPBE are single points on those structures. optB88-vdW is close kin to rev-vdW-DF2, so their agreement shows little, and RPBE has no dispersion, so it binds large fragments too weakly. A star marks what is adsorbed. Each fragment is alone in its cell on a clean face, where a film that grows is crowded and rough. Energies are electronic, with no zero-point energy unless they say so. The slab is Al66Zr18, with its lowest 48 atoms held, in a cell of 1.47 nm² by 27.5 Å, with a dipole correction. Its k-mesh is 2×2 shifted for structures and 3×3 shifted for energies, which are extrapolated from a Gaussian smearing of 0.2 eV. Each energy had a search for lower electronic states. rev-vdW-DF2's also tested for a magnet, and the other methods have spin only where it found one. Wavenumbers are with the slab held still, so by the reduced mass the stretch of a bond to one of its atoms is too low, by up to about half where that atom is much the lighter. Reactants and products are each at their lowest found, and apart, from runs that aren't among those timed here. Atoms count as bonded within 1.22 times the sum of their covalent radii plus 0.1 Å, and hollows of different stacking aren't told apart.", "search": "The learned potential PET-MAD began 18 scans and 40 guesses with the bonds half made, and refined the lowest, which it also tried at 24 other places. Another learned potential climbed from 32 copies of the lowest tops. DFT tried 2 of the lowest paths, and a lower one may exist. Moves between sites and conformers are taken to be faster than the step. One calculator jumped between all these structures, which is the likely cause of any warning on its trajectory's energy.", "known_errors": ["Against 15 barriers of small molecules on Ru, Rh, Ir and NiAl, derived from measurements (three are those of functionals that match molecular beams, one of them RPBE), the mean absolute error was 0.41 eV (46% of the mean size) in rev-vdW-DF2, 0.50 (55%) in r²SCAN+rVV10, 0.35 (39%) in optB88-vdW and 0.16 (18%) in RPBE. On average rev-vdW-DF2 put the 7 from the gas 0.56 eV (77%) too low, the 5 splittings on the surface 0.29 eV (31%) too low and the 3 recombinations 0.28 eV (22%) too high. In rev-vdW-DF2, 29 differences between them of over 0.2 eV (0.87 on average) were 58% off, and 86% had the right sign. So rev-vdW-DF2 missed our pass mark (0.2 eV and 25%, with differences under 50% off and 85% right in sign). RPBE met it. Trends between faces are barely tested. No measured case had a halogen, a precursor or a large ligand, or was on Mo or a silicide.", "In all 26 whole reactions that were checked against tabulated enthalpies (of metal halides, carbonyls and RuO₄), all four methods put the way from the gaseous precursor to the film too far uphill, by a mean 1.6 to 1.9 eV a molecule (47% to 57% of the mean size). Their spread doesn't show this error, and how it's shared among the steps is unknown.", "A random 162 steps were searched again on PET-MAD alone, about three times as hard and from another seed. In rev-vdW-DF2 its top was over 0.1 eV lower (about 14% of a typical barrier) in 24, and that much higher in 11. Only 10 of the lower ones were converged saddles that lead to the products, and those were at most 0.5 eV lower.", "As a test of the program alone, VASP made r²SCAN+rVV10 single points on the same structures for 1099 steps of smaller fragments without spin. Its barriers differed from our DFT code's by a mean 0.004 eV (0.6% of their mean size), and by at most 0.03."], "outcome": "The top is a saddle that was converged on DFT's forces, with a negative curvature along its mode. DFT relaxations from its two sides gave the structures before and after it. Those could stop at 0.05 eV/Å, so either may be a shelf and no true minimum.", "top_above_the_reactants_eV": {"rev-vdW-DF2": 0.48, "r²SCAN+rVV10": 0.47, "optB88-vdW": 0.48, "RPBE": 0.48, "range": "0.01 eV, 2% of their mean size (0.01 eV without RPBE)"}, "reaction_energy_eV": {"rev-vdW-DF2": 0.04, "r²SCAN+rVV10": 0.06, "optB88-vdW": 0.03, "RPBE": 0.19, "range": "0.16 eV, of values near zero (0.03 eV without RPBE)", "signs": "too near zero to tell"}, "rates": {"about": "By transition-state theory, at kT/h over the highest in free energy of the top and the two sides, with no tunnelling, diffusion or count of equivalent paths. Where two fragments meet, a constant is per site, and is to be multiplied by both coverages. The adsorbate's atoms vibrate harmonically on a rigid slab, with imaginary modes and those under 50 cm⁻¹ raised to that, which understates the entropy of what is loosely bound.", "°C": [200, 300, 400], "forward": {"rev-vdW-DF2_zero_point_change_to_the_top_eV": -0.13, "rev-vdW-DF2_prefactor_over_the_top_at_300_°C_per_s": "6.7e+12", "log10_rate_constant_per_s": {"rev-vdW-DF2": [9.0, 9.7, 10.2], "r²SCAN+rVV10": [9.1, 9.8, 10.3], "optB88-vdW": [9.0, 9.8, 10.3], "RPBE": [9.0, 9.7, 10.3], "range": [0.1, 0.1, 0.1], "range_without_RPBE": [0.1, 0.1, 0.1]}}, "backward": {"rev-vdW-DF2_zero_point_change_to_the_top_eV": 0.05, "rev-vdW-DF2_prefactor_over_the_top_at_300_°C_per_s": "2.3e+13", "log10_rate_constant_per_s": {"rev-vdW-DF2": [8.1, 9.0, 9.7], "r²SCAN+rVV10": [8.4, 9.3, 9.9], "optB88-vdW": [8.0, 9.0, 9.7], "RPBE": [9.7, 10.4, 10.9], "range": [1.7, 1.4, 1.2], "range_without_RPBE": [0.4, 0.3, 0.2]}}}, "in_rev-vdW-DF2": {"apart": {"Zr(CH3CH(CH2)CH3)Cl3*": "Zr to 4 Al and 1 Zr; C to 1 Al; Cl to 1 Al (×3)", "Zr(CH3C(CH2)CH3)Cl3*": "Zr to 4 Al and 1 Zr; C to 1 Al (×2); Cl to 1 Al (×3)", "H*": "H to 2 Al"}, "along_the_path": {"before": {"eV_against_the_top_on_the_structures_mesh": -0.04, "parting_C5–H6_Å": 1.25, "bonded": "Zr to 4 Al and 1 Zr; Cl to 1 Al (×3)"}, "top": {"eV_against_the_top_on_the_structures_mesh": 0.0, "parting_C5–H6_Å": 1.5, "bonded": "Zr to 4 Al and 1 Zr; H to 1 Al; Cl to 1 Al (×3)"}, "after": {"eV_against_the_top_on_the_structures_mesh": -0.26, "parting_C5–H6_Å": 2.44, "bonded": "Zr to 4 Al and 1 Zr; H to 1 Al; Cl to 1 Al (×3)"}}, "at_the_top": {"bonds_to_the_slab_Å": {"Zr1–Al(s)": [3.01, 3.17, 3.17, 3.23], "Zr1–Zr(s)": [3.13], "H6–Al(s)": [2.01], "Cl15–Al(s)": [2.39], "Cl16–Al(s)": [2.39], "Cl17–Al(s)": [2.33]}, "own_bonds_Å": {"Zr1–C2": 2.4, "Zr1–C5": 2.71, "C2–C5": 1.43, "Zr1–H6": 2.02, "C5–C7": 1.52, "C5–C11": 1.52, "Zr1–Cl15": 2.59, "Zr1–Cl16": 2.54, "Zr1–Cl17": 2.61}, "bader_charge_e": -1.27, "bader_charges_e": {"Zr1": 1.65, "C2": -0.27, "C5": -0.04, "C7": 0.02, "C11": 0.03, "Cl15": -0.78, "Cl16": -0.77, "Cl17": -0.79}, "work_function_eV": {"clean": 4.21, "with_it": 4.02}, "d_band_centre_of_the_bonded_atoms_when_clean_eV": 1.24, "largest_move_of_a_slab_atom_Å": 0.14, "wavenumbers_cm-1": "563i 38 56 63 86 88 113 118 124 131 151 179 191 198 213 217 238 247 255 271 381 397 409 552 684 809 829 867 928 950 1012 1020 1096 1239 1308 1346 1362 1420 1421 1422 1430 1445 1477 2917 2928 2977 2985 3028 3030 3039 3114", "structure_Å": "Zr1 0.00 0.00 1.66; C2 0.95 0.07 3.86; H3 0.57 -0.82 4.37; H4 0.66 1.03 4.30; C5 2.22 -0.03 3.21; H6 2.01 -0.18 1.74; C7 3.09 1.22 3.16; H8 3.90 1.12 2.42; H9 3.56 1.36 4.15; H10 2.51 2.13 2.93; C11 3.03 -1.30 3.37; H12 3.57 -1.25 4.33; H13 3.78 -1.41 2.57; H14 2.40 -2.20 3.37; Cl15 -2.48 0.01 2.41; Cl16 -0.02 -2.49 2.15; Cl17 -0.18 2.54 2.24; Zr(s) -0.32 0.11 -1.45; Al(s) -0.86 2.57 0.00; Al(s) -2.77 0.56 0.10; Al(s) 2.31 -0.41 -0.23; Al(s) 0.24 -2.55 -0.22"}}, "run_times": ["a search for a fragment's poses with the learned potential PET-MAD (101 atoms): 701 s on 16 vCPUs (AMD EPYC).", "a search for a step's saddles with the learned potential PET-MAD (101 atoms): 1,246 s on 16 vCPUs (AMD EPYC).", "rev-vdW-DF2 search for a saddle and its ends in our DFT code, with the learned potential PET-MAD choosing the steps (101 atoms): 479 s on 16 vCPUs (AMD EPYC).", "rev-vdW-DF2 relaxation of a slab in our DFT code (84 atoms): 34 s on 16 vCPUs (Intel Xeon).", "rev-vdW-DF2 single point on a slab in our DFT code, with a search for lower electronic states, 3 runs (84 to 101 atoms): 20 to 504 s each on 16 vCPUs (AMD EPYC, Intel Xeon).", "r²SCAN+rVV10 single point on a slab in our DFT code, with a search for lower electronic states, 2 runs (84 to 101 atoms): 112 to 190 s each on 16 vCPUs (AMD EPYC).", "optB88-vdW single point on a slab in our DFT code, with a search for lower electronic states, 2 runs (84 to 101 atoms): 71 to 118 s each on 16 vCPUs (AMD EPYC, Intel Xeon).", "RPBE single point on a slab in our DFT code, with a search for lower electronic states, 2 runs (84 to 101 atoms): 30 to 43 s each on 16 vCPUs (AMD EPYC).", "searches for saddles and their ends with a learned potential, and not DFT (101 atoms): 7 s on one shared H100.", "rev-vdW-DF2 force constants of an adsorbate by finite differences in our DFT code, 3 runs (101 atoms): 402 to 1,590 s each on 16 vCPUs (AMD EPYC, Intel Xeon)."]}